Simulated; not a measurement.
{"formula": "K5Zr2F13", "space_group": "C2/m", "property": "refractive index and optical absorption", "method": {"name": "r²SCAN by independent particles, moved to HSE06's gap, without excitons, local fields, phonons or spin–orbit coupling", "program": "dft", "known_error": "In our tests on 54 crystals with direct gaps over 1.2 eV, it missed the refractive index measured below the gap by 3% on average, while Abbe numbers were about a quarter too high, and absorption near the edge was often only half the measured."}, "notes": ["The onsets rest on HSE06's gap, which is too narrow in such halides, and leave out excitons, which lower a real edge and so take back part of that error. In our tests on five, that gap lay from 1.5 eV under the measured edge of absorption to 0.3 above it.", "The remaining notes are on the crystal's structure and ground state.", "The gap of a halide in r²SCAN is typically 25 to 35% too narrow, by our tests."], "structure": {"cell": {"a": 12.521, "b": 6.079, "c": 8.983, "beta": 97.51}, "sites": [["K", "2a", 0, 0, 0], ["K", "4i", 0.1551, 0, 0.4282], ["K", "4i", 0.2788, 0, 0.8422], ["Zr", "4i", 0.4265, 0, 0.2635], ["F", "2d", 0, 0.5, 0.5], ["F", "8j", 0.0506, 0.2823, 0.252], ["F", "8j", 0.1326, 0.2956, 0.9114], ["F", "8j", 0.1723, 0.284, 0.6414]], "relaxed_in": "r²SCAN", "starting_structure": "a guess, made by putting other elements into another crystal's structure, and relaxing or resizing it with learned potentials"}, "values": {"refractive_index_at_long_wavelengths": 1.43, "electronic_permittivity": 2.05, "refractive_index_at_589_nm": 1.44, "refractive_index_at_589_nm_by_polarisation": {"nearly perpendicular to the ab plane": 1.43, "at 6° from a": 1.44, "along b": 1.45}, "birefringence_at_long_wavelengths": 0.012, "birefringence_at_589_nm": 0.012, "abbe_number": 90, "onset_of_direct_absorption_at_1_per_μm_eV": 8.88, "onset_above_band_gap_eV": 0.24, "onset_of_direct_absorption_at_10_per_μm_eV": 9.38, "direct_absorption_at_589_nm_per_μm": 0, "efficiency_of_an_ideal_solar_cell_0.5_μm_thick_by_direct_absorption_percent": 0.0}, "ground_state": {"method": "r²SCAN", "program": "dft", "energy_above_hull_meV_per_atom": 1, "magnetic_order": "none"}, "notes_on_the_results": {"notes": ["Every transition is moved up by 1.55 eV, which makes the least direct gap 8.67 eV, as in HSE06. The band gap in HSE06 is 8.64 eV, and without phonons nothing is absorbed between the two.", "The transition across r²SCAN's least direct gap, at Γ, is forbidden or nearly so: its Kane energy 2|p|²/m is under 0.01 eV. The first transition at that point whose mean Kane energy is 1 eV or more lies 0.74 eV higher.", "Some polarisation reaches 1 per μm at 8.86 eV, and at 9.15 eV all of them do, a spread of 0.30 eV. The first polarisation lies at 21° from c and the last along b, 90° apart. In between, the strongest absorption falls back to 1.0 per μm, at 8.96 eV.", "Up to 16 eV, the mean ε₂, smoothed by 0.1 eV, has peaks of 2.3 at 10.0 eV, 2.2 at 11.9 eV, 2.2 at 13.0 eV and 1.1 at 14.6 eV."]}, "run_times": {"this_property": ["HSE06 single point with band energies (20 atoms, 18 k-points, bands at 4 k-points): 13 s on 16 vCPUs (AMD EPYC).", "r²SCAN single point with independent-particle optics (20 atoms, 64 k-points, 169 bands, k·p interpolation between the k-points): 2.1 min on 4 vCPUs (Intel Xeon).", "r²SCAN single point with independent-particle optics (20 atoms, 64 k-points, 1 k-point for the optics, 60 empty bands): 37 s on 4 vCPUs (Intel Xeon).", "Together these used 14 vCPU-minutes."]}}